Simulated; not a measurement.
{"formula": "Y2HfO5", "space_group": "C2/c", "property": "refractive index and optical absorption", "method": {"name": "r²SCAN by independent particles, moved to HSE06's gap, without excitons, local fields, phonons or spin–orbit coupling", "program": "dft", "known_error": "In our tests on 54 crystals with direct gaps over 1.2 eV, it missed the refractive index measured below the gap by 3% on average, while Abbe numbers were about a quarter too high, and absorption near the edge was often only half the measured."}, "notes": ["The onsets share the error of HSE06's gap. In our tests on 19 crystals other than halides to which it gave over 6 eV, HSE06 missed the measured gap, mostly an edge of absorption, by 0.65 eV on average, and was usually too narrow.", "Coordinates of k are in the reciprocal axes of the conventional cell.", "The remaining notes are on the crystal's structure and ground state.", "The gap in r²SCAN is typically 20 to 30% too narrow, by our tests."], "caution": "The crystal's structure or ground state is in some doubt; see the notes after the results.", "structure": {"cell": {"a": 11.781, "b": 5.483, "c": 7.63, "beta": 113.63}, "sites": [["Y", "8f", 0.1397, 0.4939, 0.2527], ["Hf", "4a", 0, 0, 0], ["O", "4e", 0, 0.1773, 0.25], ["O", "8f", 0.0747, 0.3261, 0.9573], ["O", "8f", 0.174, 0.1541, 0.6461]], "relaxed_in": "r²SCAN", "starting_structure": "a calculated one from the Materials Project"}, "values": {"refractive_index_at_long_wavelengths": 1.93, "electronic_permittivity": 3.71, "refractive_index_at_589_nm": 1.96, "refractive_index_at_589_nm_by_polarisation": {"perpendicular to the ab plane": 1.92, "along a": 1.96, "along b": 1.99}, "birefringence_at_long_wavelengths": 0.062, "birefringence_at_589_nm": 0.066, "abbe_number": 46, "onset_of_direct_absorption_at_1_per_μm_eV": 6.4, "onset_above_band_gap_eV": 0.16, "onset_of_direct_absorption_at_10_per_μm_eV": 6.71, "direct_absorption_at_589_nm_per_μm": 0, "efficiency_of_an_ideal_solar_cell_0.5_μm_thick_by_direct_absorption_percent": 0.0}, "ground_state": {"method": "r²SCAN", "program": "dft", "energy_above_hull_meV_per_atom": 65, "magnetic_order": "none"}, "notes_on_the_results": {"notes": ["Every transition is moved up by 1.04 eV, which makes the least direct gap 6.36 eV, as in HSE06. The band gap in HSE06 is 6.25 eV, and without phonons nothing is absorbed between the two.", "The transition across r²SCAN's least direct gap, at a point near k = (0, 0.4, 0), is weak: its Kane energy 2|p|²/m is 0.09 eV, as a mean over polarisations. The first transition at that point whose mean Kane energy is 1 eV or more lies 0.86 eV higher.", "Some polarisation reaches 1 per μm at 6.38 eV, and at 6.48 eV all of them do, a spread of 0.11 eV. The first polarisation lies perpendicular to the ab plane and the last along b, 90° apart.", "Up to 13 eV, the mean ε₂, smoothed, has peaks of 6.0 at 8.3 eV and 5.1 at 10.4 eV.", "The remaining notes are on the crystal's structure and ground state.", "Another structure of this formula, one from the Materials Project in space group Pnma, lies 33 meV per atom below the crystal."]}, "run_times": {"this_property": ["HSE06 single point with band energies (16 atoms, 30 k-points, bands at 7 k-points): 25 s on 16 vCPUs (AMD EPYC).", "r²SCAN single point with independent-particle optics, 2 runs (16 atoms, 72 k-points): 23 s (1 k-point for the optics, 61 empty bands) and 16 min (79 empty bands) on 4 vCPUs (AMD EPYC).", "Together these used 71 vCPU-minutes."]}}